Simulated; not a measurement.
{"material": "amorphous SiO₂/largely crystalline HfO₂ with an oxide layer of 75% Ge and 25% Sr", "family": "dipole layers between amorphous silica and largely crystalline hafnia", "design": {"dopant": "Ge", "codopant": "Sr", "share": 25}, "added_cations_1e14_per_cm2": {"Ge": 5.44, "Sr": 1.81}, "method": "Learned potentials made this structure. NEP89 quenched the two films, and PET-MAD relaxed them, and then, with every mass set to 25 u, melted the middle of the stack at 5000 K, held it at 3200 K for 4.5 ps, cooled it to 1400 K in 9 ps and then to 100 K, and relaxed it. r²SCAN at 500 eV (PAW, Γ point, dipole correction) then relaxed it for up to 12 steps, towards 0.12 eV/Å. Atoms tagged 0 stayed where the potentials put them, and those tagged 2 moved as one body. The undoped stacks' and crystalline oxides' values were calculated beforehand in the DFT code, with the same PAW files. A threshold shift is the vacuum step of a blank, which is the same stack with a layer of HfO₂, less this stack's.", "check_against_measurements": "This method missed its check: for six elements, differences between mean shifts were 0.32 V off, where 0.25 was allowed and predicting no change gives 0.44. That supports a large change's direction, and not its size. The other quantities are unchecked. No measured shift was compared for Ge. Measured with Sr alone, in other stacks: the most negative of five caps of unknown dose (Kirsch et al., Applied Physics Letters, 2008), whose shifts were 0.25 to 0.6 V in size (Sivasubramani et al., VLSI Symposium 2007).", "limits": "There is no silicon channel, gate metal or fixed charge, and the layer was put at the interface by hand. The potentials have no explicit long-range electrostatics. PET-MAD's energies favour large dipoles more than r²SCAN's do, so it probably exaggerates differences between layers. The slab's free faces can set its gap. The melt's height is fixed by an assumed volume for each oxide, which the added thickness mostly repeats.", "note": "This is one small glass. Its step scatters from glass to glass by 0.6 to 1.2 V, depending on the layer, so only the mean of many is a prediction. A state's shares are as the DFT code divides it among the atoms, and another division would give other shares.", "zero_of_the_shifts": "The blank only adds HfO₂ to HfO₂, which should shift nothing, yet its vacuum step lies 0.26 ± 0.05 V from that of the stack with no layer, for an unknown cause. So the zero of these shifts is unsure by about that much, and those from the blank were mostly more negative than the measured ones.", "threshold_shift_of_all_cells_V": {"mean": -0.5, "standard_error": 0.07, "cells": 128, "mean_from_the_stack_with_no_layer": -0.235}, "r2SCAN": {"vacuum_step_hafnia_less_silica_eV": -0.561, "slab_gap_eV": 3.98, "highest_filled_state_shares": {"O": 0.96, "Si": 0.0, "Hf": 0.04, "Ge": 0.0, "Sr": 0.0}, "lowest_empty_state_shares": {"O": 0.63, "Si": 0.08, "Hf": 0.04, "Ge": 0.23, "Sr": 0.02}, "threshold_shift_V": -1.345, "largest_force_left_eV_per_angstrom": 0.425, "dopants": {"Ge": {"effective_coordination_number": 3.97, "oxygen_bond_angstrom": 1.752, "share_of_its_oxygens_on_Si": 0.43, "share_of_its_oxygens_on_Hf": 0.43}, "Sr": {"effective_coordination_number": 5.54, "oxygen_bond_angstrom": 2.516, "share_of_its_oxygens_on_Si": 0.46, "share_of_its_oxygens_on_Hf": 0.46}}, "Si_O_Si_bridges": 42, "oxygens_on_one_Si": 12, "O_O_bonds": 0}, "structure_from_the_learned_potentials": {"cell_angstrom": [10.5, 10.5, 29.0], "elements": "O O O O O Si O Si O O O O Si O Si O Si O Si O O O O Si O Si Si Si O Si O O O Si O Si Si O Si Si O O Si O O Si O Si O O O O O O O Si Si O O O O Si O O O O O O Si O O Si O Hf O O O O Hf Hf O O Hf O O Hf O O Hf O Hf O O O O O Hf O Hf O O O O O O O Hf O O O Hf Hf Hf O O Hf O Hf Hf O O O Hf Hf Hf O O O O O O Hf Hf Hf O O Hf O O O O O O Hf O Ge Ge O O Ge Ge Sr Sr O O O O O Ge O Ge O O O O O", "tags": "0001011101010110011000000001011011100000001011011100110001011111101111011222212112112211212122221211222212212112211212122211112221121112111112121111111111111111111111", "positions_angstrom": [[1.98, 3.914, 7.929], [7.871, 2.614, 8.047], [5.545, 5.747, 6.551], [3.005, 8.507, 12.526], [4.013, 0.08, 5.971], [9.722, 0.945, 11.463], [3.591, 3.655, 10.667], [0.391, 3.967, 11.687], [9.98, 6.447, 5.169], [7.475, 10.099, 14.552], [4.756, 4.007, 8.319], [2.769, 0.664, 12.646], [0.583, 4.335, 8.659], [4.887, 1.594, 9.445], [2.033, 7.28, 12.133], [0.914, 9.46, 8.909], [7.845, 2.907, 6.432], [0.121, 2.324, 11.619], [0.08, 8.779, 10.173], [8.814, 4.104, 5.911], [8.344, 1.584, 5.597], [6.611, 7.559, 8.228], [1.002, 4.284, 5.515], [5.262, 9.753, 6.587], [1.362, 9.98, 6.395], [8.335, 0.04, 6.119], [10.143, 5.045, 6.01], [8.948, 0.183, 14.456], [5.351, 8.254, 5.964], [7.595, 7.463, 9.562], [9.132, 0.789, 12.954], [2.798, 0.661, 8.223], [9.917, 4.77, 12.728], [3.63, 9.982, 12.102], [3.762, 9.938, 10.468], [9.176, 7.733, 5.808], [5.084, 4.227, 6.749], [10.095, 8.07, 7.104], [2.203, 3.553, 6.341], [0.196, 9.522, 7.46], [6.27, 3.27, 6.181], [4.989, 9.603, 8.174], [4.579, 3.612, 14.761], [9.394, 0.018, 7.374], [8.741, 1.178, 10.188], [4.805, 3.193, 9.701], [2.123, 1.965, 6.036], [3.278, 4.427, 12.051], [10.104, 9.6, 14.815], [9.105, 8.176, 9.669], [6.756, 10.362, 6.458], [8.835, 9.25, 5.19], [3.062, 6.028, 11.822], [1.112, 6.85, 13.414], [10.26, 2.956, 8.831], [2.582, 0.539, 6.623], [6.294, 7.138, 6.681], [1.032, 7.668, 10.885], [7.734, 7.048, 6.0], [4.394, 4.06, 13.191], [8.573, 3.674, 10.577], [7.339, 4.708, 10.767], [6.843, 7.948, 10.949], [1.814, 3.886, 12.525], [10.443, 10.026, 11.211], [10.331, 5.324, 7.612], [6.113, 3.732, 10.462], [0.702, 4.738, 10.258], [8.801, 2.581, 9.366], [5.212, 4.794, 15.674], [3.7, 4.014, 5.933], [4.114, 0.185, 9.097], [6.964, 3.385, 19.047], [1.77, 7.314, 22.303], [5.268, 0.631, 23.831], [0.02, 0.944, 22.004], [5.267, 3.438, 23.769], [1.799, 4.677, 19.594], [8.771, 2.064, 22.298], [4.958, 0.941, 16.832], [6.747, 1.267, 17.554], [1.768, 0.631, 23.826], [3.554, 3.184, 19.534], [8.879, 7.405, 12.9], [5.272, 8.691, 23.777], [5.271, 7.315, 22.307], [3.488, 7.72, 18.403], [5.618, 9.906, 19.441], [3.521, 9.979, 23.402], [1.572, 7.539, 20.241], [0.022, 9.981, 23.4], [5.415, 2.285, 15.258], [3.52, 0.945, 22.011], [8.771, 5.878, 23.828], [5.266, 5.877, 23.83], [7.024, 8.723, 21.826], [1.472, 0.863, 18.264], [0.02, 6.197, 22.008], [7.168, 8.546, 19.49], [5.729, 7.185, 20.163], [1.769, 5.877, 23.824], [3.52, 6.198, 22.008], [1.766, 3.438, 23.763], [7.02, 6.199, 22.015], [4.64, 4.818, 19.675], [3.514, 3.467, 21.813], [0.018, 4.727, 23.393], [1.685, 9.972, 19.748], [0.02, 8.718, 21.822], [9.581, 4.849, 18.693], [10.484, 3.451, 19.698], [3.516, 4.728, 23.394], [5.269, 2.063, 22.302], [8.424, 10.126, 19.654], [6.87, 5.582, 17.943], [7.021, 9.981, 23.406], [2.439, 5.475, 16.837], [1.769, 2.063, 22.295], [6.48, 5.186, 19.922], [1.773, 8.689, 23.772], [8.769, 3.439, 23.767], [0.015, 3.469, 21.81], [1.898, 6.408, 18.621], [6.384, 3.726, 17.134], [10.394, 8.73, 19.604], [7.926, 7.924, 17.744], [7.018, 3.472, 21.816], [7.02, 0.948, 22.017], [8.772, 8.69, 23.78], [0.47, 3.571, 15.736], [2.195, 2.814, 17.838], [7.018, 4.728, 23.399], [7.079, 1.335, 19.574], [3.639, 9.242, 19.622], [8.805, 7.465, 20.229], [8.775, 0.632, 23.828], [8.891, 6.24, 17.349], [1.706, 2.119, 20.106], [5.155, 1.988, 20.233], [6.145, 7.716, 13.801], [1.898, 8.204, 15.985], [3.529, 8.721, 21.821], [10.192, 2.127, 18.037], [8.771, 7.317, 22.308], [1.574, 0.625, 16.171], [2.056, 3.847, 16.466], [0.834, 9.491, 16.113], [3.494, 0.283, 18.138], [9.511, 6.216, 15.398], [5.914, 9.471, 14.145], [9.604, 2.741, 16.505], [4.033, 7.244, 15.96], [1.344, 1.756, 13.96], [5.177, 10.066, 12.705], [8.279, 3.835, 16.434], [0.102, 7.198, 18.148], [8.843, 2.235, 20.259], [3.014, 3.243, 15.137], [9.978, 6.279, 13.721], [5.004, 9.705, 15.624], [7.195, 7.153, 12.492], [7.04, 5.419, 12.202], [7.74, 5.848, 9.692], [9.222, 1.46, 15.403], [0.127, 9.798, 17.769], [4.622, 2.812, 17.72]]}, "structure_after_r2SCAN": {"cell_angstrom": [10.5, 10.5, 29.0], "elements": "O O O O O Si O Si O O O O Si O Si O Si O Si O O O O Si O Si Si Si O Si O O O Si O Si Si O Si Si O O Si O O Si O Si O O O O O O O Si Si O O O O Si O O O O O O Si O O Si O Hf O O O O Hf Hf O O Hf O O Hf O O Hf O Hf O O O O O Hf O Hf O O O O O O O Hf O O O Hf Hf Hf O O Hf O Hf Hf O O O Hf Hf Hf O O O O O O Hf Hf Hf O O Hf O O O O O O Hf O Ge Ge O O Ge Ge Sr Sr O O O O O Ge O Ge O O O O O", "tags": "0001011101010110011000000001011011100000001011011100110001011111101111011222212112112211212122221211222212212112211212122211112221121112111112121111111111111111111111", "positions_angstrom": [[1.98, 3.914, 7.929], [7.871, 2.614, 8.047], [5.545, 5.747, 6.551], [3.057, 8.42, 12.495], [4.013, 0.08, 5.971], [9.56, 0.884, 11.388], [3.447, 3.58, 10.492], [0.267, 3.926, 11.648], [9.98, 6.447, 5.169], [7.343, 10.219, 14.722], [4.756, 4.007, 8.319], [2.816, 0.598, 12.548], [0.583, 4.335, 8.659], [4.902, 1.563, 9.443], [2.033, 7.242, 12.056], [0.914, 9.46, 8.909], [7.845, 2.907, 6.432], [-0.072, 2.275, 11.672], [0.061, 8.788, 10.165], [8.814, 4.104, 5.911], [8.344, 1.584, 5.597], [6.611, 7.559, 8.228], [1.002, 4.284, 5.515], [5.262, 9.753, 6.587], [1.362, 9.98, 6.395], [8.335, 0.04, 6.119], [10.143, 5.045, 6.01], [8.796, 0.211, 14.251], [5.351, 8.254, 5.964], [7.586, 7.459, 9.556], [8.64, 0.6, 12.677], [2.798, 0.661, 8.223], [9.821, 4.786, 12.645], [3.667, 9.902, 12.033], [3.751, 9.846, 10.406], [9.176, 7.733, 5.808], [5.084, 4.227, 6.749], [10.095, 8.07, 7.104], [2.203, 3.553, 6.341], [0.196, 9.522, 7.46], [6.27, 3.27, 6.181], [4.989, 9.603, 8.174], [4.483, 3.504, 14.47], [9.394, 0.018, 7.374], [8.706, 1.132, 10.043], [4.774, 3.162, 9.678], [2.123, 1.965, 6.036], [3.167, 4.353, 11.879], [9.989, 9.631, 14.498], [9.093, 8.179, 9.653], [6.756, 10.362, 6.458], [8.835, 9.25, 5.19], [2.997, 5.964, 11.689], [1.099, 6.823, 13.327], [10.26, 2.956, 8.831], [2.582, 0.539, 6.623], [6.294, 7.138, 6.681], [1.035, 7.679, 10.836], [7.734, 7.048, 6.0], [4.351, 3.934, 12.9], [8.505, 3.643, 10.563], [7.283, 4.705, 10.77], [6.788, 7.961, 10.899], [1.72, 3.819, 12.405], [10.423, 10.038, 11.199], [10.331, 5.324, 7.612], [6.031, 3.751, 10.488], [0.628, 4.738, 10.246], [8.794, 2.582, 9.345], [5.068, 4.757, 15.318], [3.7, 4.014, 5.933], [4.111, 0.168, 9.089], [6.723, 3.526, 18.668], [1.504, 7.462, 21.858], [5.002, 0.779, 23.386], [-0.246, 1.092, 21.56], [5.001, 3.586, 23.324], [1.362, 4.942, 18.892], [8.505, 2.212, 21.853], [4.824, 0.816, 16.821], [6.694, 1.473, 17.191], [1.502, 0.779, 23.381], [3.348, 3.261, 19.095], [8.891, 7.444, 12.683], [5.005, 8.839, 23.332], [5.005, 7.463, 21.863], [3.304, 7.902, 17.931], [5.361, 10.113, 18.602], [3.255, 10.127, 22.958], [1.468, 7.744, 19.731], [-0.244, 10.129, 22.956], [5.335, 2.229, 15.018], [3.253, 1.093, 21.566], [8.504, 6.026, 23.383], [4.999, 6.025, 23.386], [6.758, 8.871, 21.381], [1.162, 1.032, 17.907], [-0.246, 6.345, 21.564], [6.815, 8.717, 19.039], [5.423, 7.372, 19.727], [1.502, 6.025, 23.379], [3.253, 6.346, 21.563], [1.5, 3.586, 23.319], [6.753, 6.347, 21.571], [4.393, 4.911, 19.24], [3.247, 3.615, 21.369], [-0.249, 4.875, 22.948], [1.282, 10.147, 19.385], [-0.247, 8.866, 21.378], [9.009, 5.062, 18.492], [10.224, 3.746, 19.273], [3.25, 4.876, 22.95], [5.002, 2.211, 21.857], [8.197, 10.219, 19.28], [6.52, 5.669, 17.46], [6.755, 10.129, 22.962], [2.384, 5.57, 16.393], [1.502, 2.211, 21.85], [6.232, 5.334, 19.438], [1.507, 8.837, 23.327], [8.502, 3.587, 23.322], [-0.251, 3.617, 21.365], [1.577, 6.744, 17.95], [6.213, 3.653, 16.718], [9.988, 8.934, 19.216], [7.49, 8.073, 17.306], [6.752, 3.62, 21.371], [6.754, 1.096, 21.572], [8.505, 8.838, 23.335], [0.365, 3.739, 15.311], [2.033, 2.884, 17.409], [6.752, 4.876, 22.955], [6.918, 1.537, 19.19], [3.178, 9.308, 19.248], [8.452, 7.608, 19.795], [8.508, 0.78, 23.383], [8.501, 6.382, 17.035], [1.447, 2.34, 19.694], [4.933, 2.08, 19.812], [6.204, 7.766, 13.791], [1.526, 8.026, 16.043], [3.262, 8.869, 21.376], [9.998, 2.408, 17.605], [8.505, 7.465, 21.864], [1.492, 0.488, 15.89], [1.947, 3.956, 16.076], [0.592, 9.451, 15.905], [3.152, 0.455, 17.965], [9.354, 6.317, 15.19], [5.879, 9.526, 14.1], [9.461, 2.93, 16.025], [4.076, 7.194, 15.689], [1.327, 1.654, 13.792], [5.23, 10.011, 12.578], [8.096, 3.954, 15.978], [-0.34, 7.382, 17.821], [8.637, 2.362, 19.827], [2.908, 3.216, 14.822], [9.933, 6.316, 13.57], [4.802, 9.692, 15.462], [7.179, 7.183, 12.434], [6.995, 5.443, 12.193], [7.722, 5.841, 9.698], [9.289, 1.576, 14.946], [-0.271, 9.995, 17.394], [4.446, 2.781, 17.372]]}, "run_times": ["melt and quench of 2 cells with the learned potential PET-MAD, 64 runs (166 atoms): 2,012 to 7,295 s each on 4 vCPUs (AMD EPYC, Intel Xeon).", "r²SCAN relaxation, 128 runs (166 atoms): 103 to 1,021 s each on 16 vCPUs (AMD EPYC, Intel Xeon).", "HSE06 single point, 4 runs (166 atoms): 735 to 802 s each on 16 vCPUs (AMD EPYC, Intel Xeon)."]}